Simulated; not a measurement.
{"material": "monolayer phosphorene on PtTe₂", "family": "contacts to monolayer semiconductors", "design": {"channel": "phosphorene", "contact": "PtTe2", "face": null}, "system": "monolayer phosphorene on PtTe₂", "channel": "phosphorene", "contact": "PtTe₂", "contact_structure": "1T", "contact_face": "(0001)", "method": "One unstrained sheet on a slab of the contact, relaxed in r²SCAN+rVV10 by our DFT code, with 0.1 eV of Gaussian smearing, from a structure that the learned potential PET-MAD had chosen and relaxed. The free sheet's HSE06 band edges, with spin–orbit shifts from r²SCAN in VASP, are placed by the electrostatic potential at the sheet's innermost atoms. The values are the cells' weighted mean.", "check_against_measurements": {"summary": "Against published spectra of 18 monolayers on clean conductors (such as those of Bruix et al.), hole barriers were 0.20 eV off (root mean square, and 0.64 at worst), and the change from one channel to another 0.13 eV off, while three monolayer transistors' electron barriers (Xing et al. and Liu et al.) were 0.16 to 0.63 eV under the calculated ones. The change from one contact to another is much less sure: in those spectra it was 0.23 eV off, no better than predicting no change (0.20), and in devices, mostly of thicker flakes that were calculated as one sheet, it was 0.34 eV off against 0.42, a gain that rests on one laboratory's series, with only 5 of 14 large calculated changes measured at half their size or more. One more measured contact gave no result, as its relaxation didn't settle. A later comparison, with one spectrum each of MoSSe, WSSe, PtTe₂, phosphorene, arsenene and PbI₂ (such as that of Sakano et al.), was worse: their hole barriers were 0.38 eV off (0.73 for phosphorene), and a change of channel 0.41 eV, against 0.73 for predicting none. Beyond those, only the dichalcogenides of Mo and W, PtSe₂, InSe and GaSe were compared. The other properties, the metallic compounds and most of the other contacts weren't.", "properties": {"electron barrier": {"bar": "missed, with an error of 0.23 eV in a change of contact in spectra, against 0.20 for predicting no change, though it met the bar in devices and, over all the spectra, for a change of channel", "least_change_taken_as_resolved": "0.45 eV"}, "hole barrier": {"bar": "missed, with an error of 0.23 eV in a change of contact in spectra, against 0.20 for predicting no change, though it met the bar in devices and, over all the spectra, for a change of channel", "least_change_taken_as_resolved": "0.45 eV"}}, "failed": {"a barrier's change between two contacts, against spectra": "an error in a change of 0.23 eV, against a bar of 0.40 and 0.20 for predicting no change, though it beat that against devices"}}, "limits": "This is an ideal, clean and static contact to an undoped sheet, unlike a metal that is evaporated straight onto one. The free sheet's edges are moved rigidly, which leaves out the contact's screening of the gap and the mixing of their states. Barriers read from transistors can be far lower. Only pure Fe, Co and Ni have spin, and no charge density wave is looked for, though a contact's free top layer can relax into one. The sheet can shift one thin slab's work function by up to about 0.3 eV.", "definitions": "The electron barrier is the sheet's conduction edge less the Fermi level, and the hole barrier the Fermi level less its valence edge. The spacing is between the two facing planes of atoms. The work of separation parts the two without letting either relax.", "free_sheet": {"structure": "black phosphorus", "lattice_A": [3.287, 4.587], "ionisation_energy_eV": 5.432, "electron_affinity_eV": 3.915}, "values": {"electron_barrier_eV": 0.533, "hole_barrier_eV": 0.985, "work_function_of_slab_underside_eV": 4.384, "vacuum_level_change_on_adding_sheet_eV": 0.12, "rigid_work_of_separation_J_per_m2": 0.323, "spacing_between_outer_planes_A": 3.423}, "cells": [{"contact_thickness": "2 layers", "contact_strains": [0.0165, -0.0172], "area_A2": 226.11, "weight": 1, "values": {"electron_barrier_eV": 0.533, "hole_barrier_eV": 0.985, "work_function_of_slab_underside_eV": 4.384, "vacuum_level_change_on_adding_sheet_eV": 0.12, "rigid_work_of_separation_J_per_m2": 0.323, "spacing_between_outer_planes_A": 3.423}, "largest_force_eV_per_A": 0.014, "structure_from_learned_potential": {"cell_A": [[0.0, 13.76, 0.0], [-16.433, 0.0, 0.0], [0.0, 0.0, 27.975]], "symbols": ["P", "P", "P", "P", "P", "P", "P", "P", "P", "P", "P", "P", "P", "P", "P", "P", "P", "P", "P", "P", "P", "P", "P", "P", "P", "P", "P", "P", "P", "P", "P", "P", "P", "P", "P", "P", "P", "P", "P", "P", "P", "P", "P", "P", "P", "P", "P", "P", "P", "P", "P", "P", "P", "P", "P", "P", "P", "P", "P", "P", "Te", "Te", "Te", "Te", "Te", "Te", "Te", "Te", "Te", "Te", "Te", "Te", "Te", "Te", "Te", "Te", "Pt", "Pt", "Pt", "Pt", "Pt", "Pt", "Pt", "Pt", "Pt", "Pt", "Pt", "Pt", "Pt", "Pt", "Pt", "Pt", "Te", "Te", "Te", "Te", "Te", "Te", "Te", "Te", "Te", "Te", "Te", "Te", "Te", "Te", "Te", "Te", "Te", "Te", "Te", "Te", "Te", "Te", "Te", "Te", "Te", "Te", "Te", "Te", "Te", "Te", "Te", "Te", "Pt", "Pt", "Pt", "Pt", "Pt", "Pt", "Pt", "Pt", "Pt", "Pt", "Pt", "Pt", "Pt", "Pt", "Pt", "Pt", "Te", "Te", "Te", "Te", "Te", "Te", "Te", "Te", "Te", "Te", "Te", "Te", "Te", "Te", "Te", "Te"], "positions_A": [[-15.202, 0.81, 20.87], [-13.556, 2.269, 20.918], [-13.543, 3.047, 18.814], [-15.167, 4.55, 18.752], [-15.168, 5.36, 20.847], [-13.541, 6.839, 20.829], [-13.572, 7.677, 18.748], [-15.216, 9.141, 18.815], [-15.186, 10.009, 20.879], [-13.527, 11.447, 20.819], [-13.526, 12.314, 18.751], [-15.184, 13.763, 18.776], [-11.908, 0.805, 20.97], [-10.258, 2.27, 20.975], [-10.257, 3.019, 18.86], [-11.89, 4.499, 18.756], [-11.888, 5.396, 20.813], [-10.257, 6.861, 20.766], [-10.257, 7.68, 18.673], [-11.919, 9.143, 18.689], [-11.898, 9.974, 20.776], [-10.257, 11.428, 20.791], [-10.257, 12.346, 18.747], [-11.901, 13.807, 18.858], [-8.607, 0.804, 20.97], [-6.959, 2.268, 20.92], [-6.971, 3.046, 18.816], [-8.623, 4.498, 18.757], [-8.625, 5.396, 20.813], [-6.972, 6.84, 20.828], [-6.941, 7.677, 18.747], [-8.594, 9.143, 18.689], [-8.614, 9.975, 20.775], [-6.987, 11.447, 20.817], [-6.988, 12.316, 18.75], [-8.613, 13.809, 18.858], [-5.313, 0.81, 20.871], [-3.676, 2.272, 20.809], [-3.688, 3.094, 18.722], [-5.347, 4.548, 18.756], [-5.346, 5.36, 20.85], [-3.684, 6.798, 20.938], [-3.666, 7.67, 18.881], [-5.296, 9.141, 18.813], [-5.328, 10.009, 20.877], [-3.694, 11.482, 20.846], [-3.695, 12.273, 18.741], [-5.33, 13.766, 18.777], [-2.04, 0.811, 20.796], [-0.405, 2.272, 20.808], [-0.394, 3.095, 18.721], [-2.041, 4.576, 18.743], [-2.04, 5.334, 20.862], [-0.396, 6.797, 20.938], [-0.414, 7.67, 18.882], [-2.04, 9.14, 18.895], [-2.04, 10.033, 20.945], [-0.387, 11.482, 20.846], [-0.387, 12.271, 18.74], [-2.04, 13.737, 18.712], [-2.046, 10.224, 15.329], [0.02, 6.77, 15.338], [-6.169, 10.21, 15.326], [-4.113, 6.769, 15.338], [-2.046, 3.33, 15.321], [0.0, -0.114, 15.312], [-10.262, 10.198, 15.328], [-8.222, 6.775, 15.322], [-6.146, 3.342, 15.328], [-4.092, -0.114, 15.312], [-14.355, 10.21, 15.327], [-12.304, 6.775, 15.323], [-10.263, 3.35, 15.331], [-8.2, -0.118, 15.335], [-14.38, 3.342, 15.328], [-12.325, -0.118, 15.335], [-4.103, 9.09, 13.95], [-2.046, 5.655, 13.953], [-8.212, 9.089, 13.93], [-6.154, 5.655, 13.941], [-4.099, 2.213, 13.939], [-2.046, 12.526, 13.923], [-12.312, 9.09, 13.931], [-10.263, 5.654, 13.926], [-8.207, 2.212, 13.958], [-6.156, 12.526, 13.938], [-16.421, 9.091, 13.95], [-14.371, 5.655, 13.942], [-12.318, 2.212, 13.958], [-10.262, 12.527, 13.953], [-16.426, 2.213, 13.939], [-14.368, 12.526, 13.938], [-2.045, 7.97, 12.594], [-16.427, 4.534, 12.585], [-6.15, 7.968, 12.579], [-4.096, 4.534, 12.585], [-2.045, 1.091, 12.571], [-16.418, 11.398, 12.576], [-10.262, 7.967, 12.564], [-8.204, 4.521, 12.577], [-6.158, 1.09, 12.584], [-4.104, 11.398, 12.576], [-14.373, 7.968, 12.58], [-12.32, 4.521, 12.578], [-10.262, 1.09, 12.598], [-8.213, 11.41, 12.581], [-14.365, 1.09, 12.584], [-12.31, 11.41, 12.581], [-2.054, 10.32, 9.759], [0.0, 6.88, 9.759], [-6.162, 10.32, 9.759], [-4.108, 6.88, 9.759], [-2.054, 3.44, 9.759], [0.0, 0.0, 9.759], [-10.271, 10.32, 9.759], [-8.217, 6.88, 9.759], [-6.162, 3.44, 9.759], [-4.108, 0.0, 9.759], [-14.379, 10.32, 9.759], [-12.325, 6.88, 9.759], [-10.271, 3.44, 9.759], [-8.217, 0.0, 9.759], [-14.379, 3.44, 9.759], [-12.325, 0.0, 9.759], [-4.108, 9.173, 8.389], [-2.054, 5.733, 8.389], [-8.217, 9.173, 8.389], [-6.162, 5.733, 8.389], [-4.108, 2.293, 8.389], [-2.054, 12.613, 8.389], [-12.325, 9.173, 8.389], [-10.271, 5.733, 8.389], [-8.217, 2.293, 8.389], [-6.162, 12.613, 8.389], [-16.433, 9.173, 8.389], [-14.379, 5.733, 8.389], [-12.325, 2.293, 8.389], [-10.271, 12.613, 8.389], [-16.433, 2.293, 8.389], [-14.379, 12.613, 8.389], [-2.054, 8.026, 7.0], [-16.433, 4.586, 7.0], [-6.162, 8.026, 7.0], [-4.108, 4.586, 7.0], [-2.054, 1.147, 7.0], [-16.433, 11.466, 7.0], [-10.271, 8.026, 7.0], [-8.217, 4.586, 7.0], [-6.162, 1.147, 7.0], [-4.108, 11.466, 7.0], [-14.379, 8.026, 7.0], [-12.325, 4.586, 7.0], [-10.271, 1.147, 7.0], [-8.217, 11.466, 7.0], [-14.379, 1.147, 7.0], [-12.325, 11.466, 7.0]]}, "structure_after_dft": {"cell_A": [[0.0, 13.76, 0.0], [-16.433, 0.0, 0.0], [0.0, 0.0, 27.975]], "symbols": ["P", "P", "P", "P", "P", "P", "P", "P", "P", "P", "P", "P", "P", "P", "P", "P", "P", "P", "P", "P", "P", "P", "P", "P", "P", "P", "P", "P", "P", "P", "P", "P", "P", "P", "P", "P", "P", "P", "P", "P", "P", "P", "P", "P", "P", "P", "P", "P", "P", "P", "P", "P", "P", "P", "P", "P", "P", "P", "P", "P", "Te", "Te", "Te", "Te", "Te", "Te", "Te", "Te", "Te", "Te", "Te", "Te", "Te", "Te", "Te", "Te", "Pt", "Pt", "Pt", "Pt", "Pt", "Pt", "Pt", "Pt", "Pt", "Pt", "Pt", "Pt", "Pt", "Pt", "Pt", "Pt", "Te", "Te", "Te", "Te", "Te", "Te", "Te", "Te", "Te", "Te", "Te", "Te", "Te", "Te", "Te", "Te", "Te", "Te", "Te", "Te", "Te", "Te", "Te", "Te", "Te", "Te", "Te", "Te", "Te", "Te", "Te", "Te", "Pt", "Pt", "Pt", "Pt", "Pt", "Pt", "Pt", "Pt", "Pt", "Pt", "Pt", "Pt", "Pt", "Pt", "Pt", "Pt", "Te", "Te", "Te", "Te", "Te", "Te", "Te", "Te", "Te", "Te", "Te", "Te", "Te", "Te", "Te", "Te"], "positions_A": [[-15.186, 0.807, 20.775], [-13.545, 2.282, 20.816], [-13.534, 3.061, 18.698], [-15.167, 4.563, 18.658], [-15.168, 5.368, 20.766], [-13.537, 6.855, 20.753], [-13.565, 7.685, 18.66], [-15.207, 9.163, 18.708], [-15.182, 10.008, 20.792], [-13.521, 11.456, 20.752], [-13.517, 12.298, 18.664], [-15.169, 13.766, 18.666], [-11.896, 0.81, 20.859], [-10.25, 2.286, 20.862], [-10.249, 3.04, 18.732], [-11.885, 4.53, 18.654], [-11.885, 5.399, 20.732], [-10.25, 6.874, 20.705], [-10.25, 7.685, 18.6], [-11.911, 9.16, 18.616], [-11.894, 9.969, 20.719], [-10.249, 11.434, 20.735], [-10.249, 12.319, 18.668], [-11.887, 13.797, 18.739], [-8.603, 0.81, 20.861], [-6.954, 2.282, 20.82], [-6.965, 3.059, 18.701], [-8.613, 4.529, 18.654], [-8.614, 5.4, 20.731], [-6.962, 6.857, 20.75], [-6.935, 7.685, 18.655], [-8.589, 9.16, 18.613], [-8.605, 9.968, 20.717], [-6.978, 11.454, 20.752], [-6.981, 12.3, 18.664], [-8.611, 13.798, 18.741], [-5.313, 0.807, 20.78], [-3.67, 2.277, 20.743], [-3.679, 3.091, 18.641], [-5.332, 4.562, 18.658], [-5.332, 5.37, 20.765], [-3.676, 6.825, 20.824], [-3.659, 7.683, 18.747], [-5.291, 9.162, 18.703], [-5.317, 10.005, 20.789], [-3.685, 11.492, 20.771], [-3.688, 12.272, 18.649], [-5.33, 13.768, 18.67], [-2.033, 0.804, 20.724], [-0.395, 2.277, 20.74], [-0.387, 3.092, 18.639], [-2.033, 4.58, 18.655], [-2.033, 5.349, 20.78], [-0.39, 6.824, 20.827], [-0.406, 7.683, 18.75], [-2.032, 9.164, 18.764], [-2.033, 10.031, 20.837], [-0.381, 11.493, 20.771], [-0.379, 12.271, 18.648], [-2.033, 13.748, 18.621], [-2.054, 10.218, 15.264], [0.009, 6.756, 15.259], [-6.17, 10.21, 15.262], [-4.117, 6.757, 15.259], [-2.053, 3.328, 15.241], [-0.008, -0.111, 15.244], [-10.27, 10.202, 15.261], [-8.223, 6.768, 15.253], [-6.157, 3.334, 15.242], [-4.098, -0.111, 15.245], [-14.37, 10.21, 15.262], [-12.316, 6.768, 15.253], [-10.27, 3.339, 15.244], [-8.207, -0.116, 15.25], [-14.383, 3.334, 15.242], [-12.333, -0.116, 15.25], [-4.11, 9.082, 13.881], [-2.053, 5.646, 13.866], [-8.218, 9.084, 13.866], [-6.164, 5.648, 13.86], [-4.106, 2.207, 13.856], [-2.053, 12.521, 13.856], [-12.322, 9.084, 13.867], [-10.27, 5.65, 13.857], [-8.215, 2.206, 13.865], [-6.159, 12.521, 13.864], [-16.43, 9.082, 13.882], [-14.376, 5.648, 13.86], [-12.325, 2.206, 13.865], [-10.27, 12.521, 13.871], [-16.433, 2.207, 13.856], [-14.381, 12.521, 13.863], [-2.053, 7.964, 12.539], [-16.431, 4.525, 12.522], [-6.161, 7.964, 12.529], [-4.108, 4.524, 12.522], [-2.053, 1.078, 12.514], [-16.432, 11.39, 12.526], [-10.27, 7.963, 12.521], [-8.217, 4.519, 12.52], [-6.162, 1.078, 12.521], [-4.107, 11.391, 12.527], [-14.379, 7.964, 12.53], [-12.322, 4.52, 12.52], [-10.27, 1.077, 12.527], [-8.215, 11.399, 12.53], [-14.378, 1.078, 12.52], [-12.324, 11.398, 12.53], [-2.054, 10.32, 9.938], [0.0, 6.88, 9.938], [-6.162, 10.32, 9.938], [-4.108, 6.88, 9.938], [-2.054, 3.44, 9.938], [0.0, 0.0, 9.938], [-10.271, 10.32, 9.938], [-8.217, 6.88, 9.938], [-6.162, 3.44, 9.938], [-4.108, 0.0, 9.938], [-14.379, 10.32, 9.938], [-12.325, 6.88, 9.938], [-10.271, 3.44, 9.938], [-8.217, 0.0, 9.938], [-14.379, 3.44, 9.938], [-12.325, 0.0, 9.938], [-4.108, 9.173, 8.596], [-2.054, 5.733, 8.596], [-8.217, 9.173, 8.596], [-6.162, 5.733, 8.596], [-4.108, 2.293, 8.596], [-2.054, 12.613, 8.596], [-12.325, 9.173, 8.596], [-10.271, 5.733, 8.596], [-8.217, 2.293, 8.596], [-6.162, 12.613, 8.596], [-16.433, 9.173, 8.596], [-14.379, 5.733, 8.596], [-12.325, 2.293, 8.596], [-10.271, 12.613, 8.596], [-16.433, 2.293, 8.596], [-14.379, 12.613, 8.596], [-2.054, 8.026, 7.208], [-16.433, 4.586, 7.208], [-6.162, 8.026, 7.208], [-4.108, 4.586, 7.208], [-2.054, 1.147, 7.208], [-16.433, 11.466, 7.208], [-10.271, 8.026, 7.208], [-8.217, 4.586, 7.208], [-6.162, 1.147, 7.208], [-4.108, 11.466, 7.208], [-14.379, 8.026, 7.208], [-12.325, 4.586, 7.208], [-10.271, 1.147, 7.208], [-8.217, 11.466, 7.208], [-14.379, 1.147, 7.208], [-12.325, 11.466, 7.208]]}}], "run_times": ["starting structure from the learned potential PET-MAD (156 atoms): 45 s on 16 vCPUs (AMD EPYC).", "r²SCAN+rVV10 relaxation in our DFT code (156 atoms): 1,810 s on 60 vCPUs (AMD EPYC).", "r²SCAN+rVV10 single point in our DFT code (156 atoms): 162 s on 60 vCPUs (AMD EPYC).", "r²SCAN+rVV10 single points on the whole and its two parts in our DFT code (156 atoms): 268 s on 60 vCPUs (AMD EPYC)."]}